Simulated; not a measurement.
{"series": "Wet etching by HF, with 1 further water molecule: Ga(OH)₂(H₂O) bound to an element of group V", "what_changes": "the group that leaves", "about": "These values are gathered from the members' own records, and the series may have further members that aren't given here. A pair of members is compared in the methods that have both. The methods disagree on it if two put it in opposite orders, each by more than any stated margin, and it's otherwise too close to tell if one is within that margin. Signs are counted likewise. A percentage is null where the mean size is within the margin. Agreement between methods doesn't show that they're right.", "quantities": [{"quantity": "the free-energy barrier at 25 °C, in kJ/mol, as the largest rise from the separate reactants, their complex or an intermediate", "methods_and_checks": ["Each cluster is a free molecule, whose name gives the bond that breaks after a dash, or as atoms 1 and 2 of its SMILES, and one step's rate isn't a film's etch rate. The functionals' values are def2-TZVPD single points by PySCF 2.15.1, in SMD water unless another continuum is named, on B3LYP-D4's structures, which a learned potential proposed, and with B3LYP-D4's vibrations. Any CCSD(T) is Psi4 1.11's DLPNO, with MP2's correction to the basis limit and ωB97M-V's solvation. The separate reactants are the cluster alone, and the etchant with its waters, each at 1 mol/L but for water, which is pure. Every method's barrier is along the path whose top is the lowest found by ωB97M-V, though it may start from a minimum beside that path, and every method's highest free energy is on that same path, which needn't be the lowest by the other methods. These calculations missed their check against measurements. ωB97M-V's barriers are 13 kJ/mol (17%) off on average for molecules in water, and order 49 of 53 clearly different pairs rightly, but its differences are about as far off as the measured ones are large. Against films' etch rates it's 27 kJ/mol (30%) off for Si, Ge and their compounds, and 44 (54%) too low for metals' oxides. It orders only 24 of 35 clear pairs of films rightly, and wrongly makes nitride faster than silica in dilute HF, and Ge slower than Si in H₂O₂.", "A metal starts with at most four neighbours here, fewer than it has in many solids, and so may react far more easily than its film. Its levels include its uptake of water, which is taken to be fast, so they aren't like for like with a nonmetal's. It can take up only the case's own few waters, which it shares with any second metal, so it may still have too few."], "members": [{"member": "Ga(OH)₂(H₂O)–PH₂", "note": "Binding first.", "ωB97M-V": 69.9, "PBE0-D3(BJ)": 57.7, "r²SCAN-D4": 53.9, "LC-ωPBE-D3(BJ)": 55.0, "CCSD(T)": 71.4, "ωB97M-V in C-PCM": 72.5}, {"member": "Ga(OH)₂(H₂O)–AsH₂", "note": "Binding first.", "ωB97M-V": 75.7, "PBE0-D3(BJ)": 65.2, "r²SCAN-D4": 62.9, "LC-ωPBE-D3(BJ)": 59.9, "CCSD(T)": 82.2, "ωB97M-V in C-PCM": 89.0}], "agreement": {"margin": 4.0, "all methods": {"on_each_member's_sign": {"agree": 2, "disagree": 0}, "on_each_pair's_order": {"agree": 1, "disagree": 0}}, "PBE0-D3(BJ) against ωB97M-V": {"on_each_member's_sign": {"agree": 2, "disagree": 0}, "on_each_pair's_order": {"agree": 1, "disagree": 0}, "mean_difference": -11.4, "mean_absolute_difference_as_percent_of_the_mean_size": 15.6, "mean_absolute_difference_in_changes_between_members_as_percent_of_their_mean_size": 29.3}, "r²SCAN-D4 against ωB97M-V": {"on_each_member's_sign": {"agree": 2, "disagree": 0}, "on_each_pair's_order": {"agree": 1, "disagree": 0}, "mean_difference": -14.4, "mean_absolute_difference_as_percent_of_the_mean_size": 19.8, "mean_absolute_difference_in_changes_between_members_as_percent_of_their_mean_size": 55.2}, "LC-ωPBE-D3(BJ) against ωB97M-V": {"on_each_member's_sign": {"agree": 2, "disagree": 0}, "on_each_pair's_order": {"agree": 1, "disagree": 0}, "mean_difference": -15.4, "mean_absolute_difference_as_percent_of_the_mean_size": 21.1, "mean_absolute_difference_in_changes_between_members_as_percent_of_their_mean_size": 15.5}, "CCSD(T) against ωB97M-V": {"on_each_member's_sign": {"agree": 2, "disagree": 0}, "on_each_pair's_order": {"agree": 1, "disagree": 0}, "mean_difference": 4.0, "mean_absolute_difference_as_percent_of_the_mean_size": 5.5, "mean_absolute_difference_in_changes_between_members_as_percent_of_their_mean_size": 86.2}, "ωB97M-V in C-PCM against ωB97M-V": {"on_each_member's_sign": {"agree": 2, "disagree": 0}, "on_each_pair's_order": {"agree": 1, "disagree": 0}, "mean_difference": 7.95, "mean_absolute_difference_as_percent_of_the_mean_size": 10.9, "mean_absolute_difference_in_changes_between_members_as_percent_of_their_mean_size": 184.5}}}, {"quantity": "the path's highest free energy above the separate reactants at 25 °C, in kJ/mol", "methods_and_checks": ["Each cluster is a free molecule, whose name gives the bond that breaks after a dash, or as atoms 1 and 2 of its SMILES, and one step's rate isn't a film's etch rate. The functionals' values are def2-TZVPD single points by PySCF 2.15.1, in SMD water unless another continuum is named, on B3LYP-D4's structures, which a learned potential proposed, and with B3LYP-D4's vibrations. Any CCSD(T) is Psi4 1.11's DLPNO, with MP2's correction to the basis limit and ωB97M-V's solvation. The separate reactants are the cluster alone, and the etchant with its waters, each at 1 mol/L but for water, which is pure. Every method's barrier is along the path whose top is the lowest found by ωB97M-V, though it may start from a minimum beside that path, and every method's highest free energy is on that same path, which needn't be the lowest by the other methods. These calculations missed their check against measurements. ωB97M-V's barriers are 13 kJ/mol (17%) off on average for molecules in water, and order 49 of 53 clearly different pairs rightly, but its differences are about as far off as the measured ones are large. Against films' etch rates it's 27 kJ/mol (30%) off for Si, Ge and their compounds, and 44 (54%) too low for metals' oxides. It orders only 24 of 35 clear pairs of films rightly, and wrongly makes nitride faster than silica in dilute HF, and Ge slower than Si in H₂O₂.", "A metal starts with at most four neighbours here, fewer than it has in many solids, and so may react far more easily than its film. Its levels include its uptake of water, which is taken to be fast, so they aren't like for like with a nonmetal's. It can take up only the case's own few waters, which it shares with any second metal, so it may still have too few."], "members": [{"member": "Ga(OH)₂(H₂O)–PH₂", "ωB97M-V": 43.8, "PBE0-D3(BJ)": 27.3, "r²SCAN-D4": 20.3, "LC-ωPBE-D3(BJ)": 30.4, "CCSD(T)": 51.6, "ωB97M-V in C-PCM": 37.5}, {"member": "Ga(OH)₂(H₂O)–AsH₂", "ωB97M-V": 52.6, "PBE0-D3(BJ)": 38.0, "r²SCAN-D4": 32.5, "LC-ωPBE-D3(BJ)": 38.5, "CCSD(T)": 65.3, "ωB97M-V in C-PCM": 57.5}], "agreement": {"margin": 4.0, "all methods": {"on_each_member's_sign": {"agree": 2, "disagree": 0}, "on_each_pair's_order": {"agree": 1, "disagree": 0}}, "PBE0-D3(BJ) against ωB97M-V": {"on_each_member's_sign": {"agree": 2, "disagree": 0}, "on_each_pair's_order": {"agree": 1, "disagree": 0}, "mean_difference": -15.5, "mean_absolute_difference_as_percent_of_the_mean_size": 32.3, "mean_absolute_difference_in_changes_between_members_as_percent_of_their_mean_size": 21.6}, "r²SCAN-D4 against ωB97M-V": {"on_each_member's_sign": {"agree": 2, "disagree": 0}, "on_each_pair's_order": {"agree": 1, "disagree": 0}, "mean_difference": -21.8, "mean_absolute_difference_as_percent_of_the_mean_size": 45.2, "mean_absolute_difference_in_changes_between_members_as_percent_of_their_mean_size": 38.6}, "LC-ωPBE-D3(BJ) against ωB97M-V": {"on_each_member's_sign": {"agree": 2, "disagree": 0}, "on_each_pair's_order": {"agree": 1, "disagree": 0}, "mean_difference": -13.8, "mean_absolute_difference_as_percent_of_the_mean_size": 28.5, "mean_absolute_difference_in_changes_between_members_as_percent_of_their_mean_size": 8.0}, "CCSD(T) against ωB97M-V": {"on_each_member's_sign": {"agree": 2, "disagree": 0}, "on_each_pair's_order": {"agree": 1, "disagree": 0}, "mean_difference": 10.2, "mean_absolute_difference_as_percent_of_the_mean_size": 21.3, "mean_absolute_difference_in_changes_between_members_as_percent_of_their_mean_size": 55.7}, "ωB97M-V in C-PCM against ωB97M-V": {"on_each_member's_sign": {"agree": 2, "disagree": 0}, "on_each_pair's_order": {"agree": 1, "disagree": 0}, "mean_difference": -0.7, "mean_absolute_difference_as_percent_of_the_mean_size": 11.6, "mean_absolute_difference_in_changes_between_members_as_percent_of_their_mean_size": 127.3}}}, {"quantity": "the free energy of the whole reaction with the neutral reagent, between separate molecules with no explicit water at 25 °C, in kJ/mol", "methods_and_checks": ["Each cluster is a free molecule, whose name gives the bond that breaks after a dash, or as atoms 1 and 2 of its SMILES, and one step's rate isn't a film's etch rate. The functionals' values are def2-TZVPD single points by PySCF 2.15.1, in SMD water unless another continuum is named, on B3LYP-D4's structures, which a learned potential proposed, and with B3LYP-D4's vibrations. Any CCSD(T) is Psi4 1.11's DLPNO, with MP2's correction to the basis limit and ωB97M-V's solvation. The separate reactants are the cluster alone, and the etchant with its waters, each at 1 mol/L but for water, which is pure.", "Against eight measured equilibria, ωB97M-V's net reactions are 28 kJ/mol (109%) too favourable for the four in which HF replaces a borate's OH, and 6 (47%) off on average for the rest.", "Against the NBS tables (Wagman et al., J. Phys. Chem. Ref. Data 11, Suppl. 2, 1982), ωB97M-V in SMD hydrates a lone HF 14 kJ/mol (43%) too weakly, and a water 4 kJ/mol (16%) too strongly, which by itself makes the side with HF too high."], "members": [{"member": "Ga(OH)₂(H₂O)–PH₂", "ωB97M-V": -60.4, "PBE0-D3(BJ)": -49.2, "r²SCAN-D4": -60.1, "LC-ωPBE-D3(BJ)": -59.2, "CCSD(T)": -55.8, "ωB97M-V in C-PCM": -59.9}, {"member": "Ga(OH)₂(H₂O)–AsH₂", "ωB97M-V": -44.9, "PBE0-D3(BJ)": -34.4, "r²SCAN-D4": -46.0, "LC-ωPBE-D3(BJ)": -45.8, "CCSD(T)": -40.4, "ωB97M-V in C-PCM": -43.2}], "agreement": {"margin": 4.0, "all methods": {"on_each_member's_sign": {"agree": 2, "disagree": 0}, "on_each_pair's_order": {"agree": 1, "disagree": 0}}, "PBE0-D3(BJ) against ωB97M-V": {"on_each_member's_sign": {"agree": 2, "disagree": 0}, "on_each_pair's_order": {"agree": 1, "disagree": 0}, "mean_difference": 10.8, "mean_absolute_difference_as_percent_of_the_mean_size": 20.6, "mean_absolute_difference_in_changes_between_members_as_percent_of_their_mean_size": 4.5}, "r²SCAN-D4 against ωB97M-V": {"on_each_member's_sign": {"agree": 2, "disagree": 0}, "on_each_pair's_order": {"agree": 1, "disagree": 0}, "mean_difference": -0.4, "mean_absolute_difference_as_percent_of_the_mean_size": 1.3, "mean_absolute_difference_in_changes_between_members_as_percent_of_their_mean_size": 9.0}, "LC-ωPBE-D3(BJ) against ωB97M-V": {"on_each_member's_sign": {"agree": 2, "disagree": 0}, "on_each_pair's_order": {"agree": 1, "disagree": 0}, "mean_difference": 0.15, "mean_absolute_difference_as_percent_of_the_mean_size": 2.0, "mean_absolute_difference_in_changes_between_members_as_percent_of_their_mean_size": 13.5}, "CCSD(T) against ωB97M-V": {"on_each_member's_sign": {"agree": 2, "disagree": 0}, "on_each_pair's_order": {"agree": 1, "disagree": 0}, "mean_difference": 4.55, "mean_absolute_difference_as_percent_of_the_mean_size": 8.6, "mean_absolute_difference_in_changes_between_members_as_percent_of_their_mean_size": 0.6}, "ωB97M-V in C-PCM against ωB97M-V": {"on_each_member's_sign": {"agree": 2, "disagree": 0}, "on_each_pair's_order": {"agree": 1, "disagree": 0}, "mean_difference": 1.1, "mean_absolute_difference_as_percent_of_the_mean_size": 2.1, "mean_absolute_difference_in_changes_between_members_as_percent_of_their_mean_size": 7.7}}}]}